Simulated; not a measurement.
{"formula": "AgGaS2", "space_group": "I-42d", "property": "shifts of the vibrations at Γ with pressure", "method": {"name": "harmonic modes at Γ, from force constants by perturbation theory in r²SCAN, in cells with 2% less and more volume, with the shape and atoms relaxed", "program": "The DFT code, with our own scripts for the modes and their slopes", "known_error": "In our tests on 14 insulators without moments, half of 62 measured slopes, all under 10 cm⁻¹ per GPa, were met within 0.4, and nine in ten within 1.1."}, "notes": ["A Grüneisen parameter is −d ln ν/d ln V, and a slope is that times the frequency over the bulk modulus, both at zero pressure and 0 K.", "Under 50 cm⁻¹ neither a Grüneisen parameter nor a slope counts as a value, since a small error in the forces can change them much.", "In our tests, two codes' Grüneisen parameters differed by up to 0.15 for lines above 170 cm⁻¹, and mostly by up to 0.4 for those from 90 to 150, and none under 90 was compared. For a line near 90 cm⁻¹ that pressure softens fast, they were −5.9 and −4.4.", "Polar modes are taken at their transverse frequencies.", "The remaining notes are on the crystal's structure and ground state.", "r²SCAN puts Cu's and Ag's filled d levels too high, so such a compound's gap is typically 0.6 to 1.1 eV too narrow, and can close."], "values": {"highest_mode_slope_cm-1_per_GPa": 7.9, "highest_mode_gruneisen_parameter": 1.5, "least_gruneisen_parameter_of_modes_from_50_cm-1": 0.47, "modes": [{"frequency_cm-1": 35, "symmetry": "E", "allowed_in": "Raman and infrared", "gruneisen_parameter": null, "slope_cm-1_per_GPa": null, "kinetic_energy_and_motion": "Ag 82%"}, {"frequency_cm-1": 56, "symmetry": "B1", "allowed_in": "Raman", "gruneisen_parameter": 1.4, "slope_cm-1_per_GPa": 1.2, "kinetic_energy_and_motion": "Ag 93%"}, {"frequency_cm-1": 64, "symmetry": "B2", "allowed_in": "Raman and infrared", "gruneisen_parameter": 0.8, "slope_cm-1_per_GPa": 0.7, "kinetic_energy_and_motion": "Ag 49%, Ga 39%"}, {"frequency_cm-1": 97, "symmetry": "E", "allowed_in": "Raman and infrared", "gruneisen_parameter": 1.3, "slope_cm-1_per_GPa": 1.9, "kinetic_energy_and_motion": "Ga 43%, Ag 43%"}, {"frequency_cm-1": 157, "symmetry": "E", "allowed_in": "Raman and infrared", "gruneisen_parameter": 1.0, "slope_cm-1_per_GPa": 2.2, "kinetic_energy_and_motion": "Ga 64%, S 19%, Ag 17%"}, {"frequency_cm-1": 189, "symmetry": "B1", "allowed_in": "Raman", "gruneisen_parameter": 0.47, "slope_cm-1_per_GPa": 1.3, "kinetic_energy_and_motion": "Ga 76%, S 17%"}, {"frequency_cm-1": 205, "symmetry": "B2", "allowed_in": "Raman and infrared", "gruneisen_parameter": 1.4, "slope_cm-1_per_GPa": 4.2, "kinetic_energy_and_motion": "S 80%"}, {"frequency_cm-1": 218, "symmetry": "E", "allowed_in": "Raman and infrared", "gruneisen_parameter": 1.96, "slope_cm-1_per_GPa": 6.2, "kinetic_energy_and_motion": "S 85%"}, {"frequency_cm-1": 243, "symmetry": "A2", "allowed_in": "neither Raman nor infrared", "gruneisen_parameter": 1.48, "slope_cm-1_per_GPa": 5.2, "kinetic_energy_and_motion": "S 100%"}, {"frequency_cm-1": 289, "symmetry": "A1", "allowed_in": "Raman", "gruneisen_parameter": 1.46, "slope_cm-1_per_GPa": 6.2, "kinetic_energy_and_motion": "S 100%"}, {"frequency_cm-1": 314, "symmetry": "E", "allowed_in": "Raman and infrared", "gruneisen_parameter": 1.41, "slope_cm-1_per_GPa": 6.5, "kinetic_energy_and_motion": "S 60%, Ga 40%; stretches Ga–S"}, {"frequency_cm-1": 327, "symmetry": "B1", "allowed_in": "Raman", "gruneisen_parameter": 1.42, "slope_cm-1_per_GPa": 6.8, "kinetic_energy_and_motion": "S 80%, Ga 20%; stretches Ga–S"}, {"frequency_cm-1": 356, "symmetry": "B2", "allowed_in": "Raman and infrared", "gruneisen_parameter": 1.4, "slope_cm-1_per_GPa": 7.3, "kinetic_energy_and_motion": "S 82%, Ga 18%; stretches Ga–S"}, {"frequency_cm-1": 357, "symmetry": "A2", "allowed_in": "neither Raman nor infrared", "gruneisen_parameter": 1.16, "slope_cm-1_per_GPa": 6.1, "kinetic_energy_and_motion": "S 100%; stretches Ga–S"}, {"frequency_cm-1": 359, "symmetry": "E", "allowed_in": "Raman and infrared", "gruneisen_parameter": 1.5, "slope_cm-1_per_GPa": 7.9, "kinetic_energy_and_motion": "S 83%, Ga 17%; stretches Ga–S"}], "bulk_modulus_GPa": 68, "percent_change_of_axes_for_1_percent_of_volume": {"a": 0.28, "c": 0.44}}, "measured": ["The measured highest zone-centre phonon that isn't an LO mode is 368 cm⁻¹, a transverse E mode (quoted by Yang et al., Materials, 2018).", "A measured frequency includes anharmonicity, which a harmonic one leaves out, and a mode that the measurement doesn't see can lie higher.", "Measured: bulk modulus 67 GPa (chalcopyrite).", "Measured: bulk modulus 66.8 GPa."], "structure": {"cell": {"a": 5.756, "c": 10.392}, "sites": [["Ag", "4a", 0, 0, 0], ["Ga", "4b", 0, 0, 0.5], ["S", "8d", 0.2893, 0.25, 0.125]], "relaxed_in": "r²SCAN", "starting_structure": "a calculated one from the Materials Project"}, "ground_state": {"method": "r²SCAN", "program": "dft", "energy_above_hull_meV_per_atom": 0, "magnetic_order": "none"}, "notes_on_the_results": {"notes": ["A separate calculation of its harmonic spectrum, by frozen waves, found no imaginary mode at its own wavevectors.", "The remaining notes are on the crystal's structure and ground state.", "The crystal's relaxation began in space group Cc with 8 atoms in the primitive cell, and ended within 0.03 Å of the higher symmetry of space group I-42d."]}, "run_times": {"this_property": ["r²SCAN relaxation in a fixed cell, 9 runs (8 atoms, 245 k-points): from 7 s (1 step) to 20 s (5 steps) on 16 vCPUs (AMD EPYC), summing to 1.9 min.", "r²SCAN DFPT Γ-point phonons with their ground state, 3 runs (8 atoms, 100 k-points): 22 to 23 s each on 16 vCPUs (AMD EPYC), summing to 68 s.", "Together these used 49 vCPU-minutes."]}}